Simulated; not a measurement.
{"formula": "Sc5In4Al", "space_group": "P4/mmm", "property": "magnetic ground state among collinear orders", "method": {"name": "r²SCAN", "program": "dft", "known_error": "On metals with no moment on V to Ni or in an f shell in our tests, it told rightly whether a magnet has a net moment or is an antiferromagnet in 4 of 7, gave moments to 7 of 18 that have no magnetic order, and made weak magnets' moments several times too large. Its competing phases and elements may have used any of our builds. Put on one zero, their energies agreed within 0.13 meV per atom in nine of ten, but about one magnetic run in fifty ended in another state."}, "notes": ["The moments are spins alone, and a site's is that within a sphere whose radius is about 0.4 of its atom's shortest bond.", "A label such as Sc1 counts that element's sites, in the structure's order.", "r²SCAN can give a metal moments that are too large, or that the real one lacks, and can choose the wrong order."], "caution": "Some of these results are doubtful; see the notes after them.", "structure": {"cell": {"a": 3.166, "c": 21.619}, "sites": [["Sc", "1a", 0, 0, 0], ["Sc", "2g", 0, 0, 0.2039], ["Sc", "2g", 0, 0, 0.4079], ["In", "2h", 0.5, 0.5, 0.1018], ["In", "2h", 0.5, 0.5, 0.3051], ["Al", "1d", 0.5, 0.5, 0.5]], "relaxed_in": "r²SCAN", "starting_structure": "a calculated one from the Alexandria database"}, "values": {"magnetic_order": "antiferromagnetic", "kind_of_order_is_decided_in_this_method": false, "net_moment_μB_per_formula_unit": 0.0, "site_moments_μB": {"Sc1": [0.41, -0.41], "Sc2": [0.41, -0.41], "Sc3": [0.28, -0.28]}, "list_of_orders": [{"order": "the ground state's order (spins opposed in all of the Sc3–Sc3 pairs at 3.98 Å, all of the Sc1–Sc2 pairs at 4.41 Å and all of the Sc2–Sc3 pairs at 4.41 Å)", "energy_meV_per_magnetic_atom": -4.5}, {"order": "spins opposed in all of the Sc3–Sc3 pairs at 3.98 Å, all of the Sc1–Sc2 pairs at 4.41 Å and half of the Sc2–Sc3 pairs at 4.41 Å", "energy_meV_per_magnetic_atom": -3.9}, {"order": "spins opposed in all of the Sc3–Sc3 pairs at 3.98 Å, half of the Sc1–Sc2 pairs at 4.41 Å and all of the Sc2–Sc3 pairs at 4.41 Å", "energy_meV_per_magnetic_atom": -3.7}, {"order": "spins opposed in none of the Sc3–Sc3 pairs at 3.98 Å, none of the Sc1–Sc2 pairs at 4.41 Å and all of the Sc2–Sc3 pairs at 4.41 Å", "energy_meV_per_magnetic_atom": 0}]}, "ground_state": {"method": "r²SCAN", "program": "dft", "energy_above_hull_meV_per_atom": 6}, "notes_on_the_results": {"notes": ["By their coarse meshes of k-points, the list's energies can be several meV off.", "The crystal's relaxation moved far from the starting structure.", "The magnetic order is undecided, since the lowest states are too close to rank with confidence. One of them has a net moment of 0.5 μB per formula unit, and the values are for another. Spins are parallel out to 3.17 Å, and opposed in all of the Sc3–Sc3 pairs at 3.98 Å and in all of the Sc1–Sc2 pairs at 4.41 Å. The spins form alternating (001) layers, 4.0 to 4.4 Å apart.", "This is the lowest state found from 36 collinear starts. The list's distances and energies, per Sc, are from rougher runs with fewer k-points, on the structure relaxed from parallel spins. With the full k-points, and relaxed only where that promised a gain, this state lies 4.7 meV per Sc below the state that parallel spins led to. Relaxing this order promised next to no gain, so its structure is the one to which the parallel start relaxed. Some spins of a parallel start turned over by themselves, so there is no relaxed parallel state to compare with. The list leaves out further states, from −2.4 up."]}}